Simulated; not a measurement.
{"formula": "YN", "space_group": "P6_3/mmc", "property": "phonon spectrum", "method": {"name": "harmonic phonons by finite displacements in r²SCAN", "program": "The DFT code for the forces and phonopy 4.13 for the interpolation, with our own scripts for the force constants and sums", "known_error": "In our tests of r²SCAN on insulators without moments, the highest optical frequency at Γ, without any longitudinal shift, was typically 1.3% from the measured one (91 crystals) and the entropy at 298 K 1.2% (62), with nine in ten within about 6 and 4%, but one soft polar mode was 30% too low."}, "notes": ["The force constants are from frozen waves at 12 distinct wavevectors, on a superlattice that is at least 16 Å across.", "The LO–TO splitting is from Born charges and ε∞ found by perturbation theory with r²SCAN.", "The optical frequencies at Γ are without the shift of the longitudinal modes.", "The sums over the modes are given whether or not the crystal survives to each temperature, and leave out anharmonicity and thermal expansion.", "An instability between the calculated wavevectors could be missed, as could a weak one to a uniform strain.", "The Debye temperature is that of a Debye spectrum with the same mean frequency, and can lie far from the usual one, which rests on the sound waves.", "The dispersion's lines are in the reciprocal axes of the conventional cell, and run from Γ up to the wave that doubles the primitive cell. A point with * is interpolated, which is least sure for the lowest branches, and can make a real mode imaginary. At ζ = 0 the longitudinal modes have their shift for that direction.", "The remaining notes are on the crystal's structure and ground state.", "The gap in r²SCAN is typically 20 to 30% too narrow, by our tests."], "structure": {"cell": {"a": 4.019, "c": 4.904}, "sites": [["Y", "2c", "1/3", "2/3", 0.25], ["N", "2d", "1/3", "2/3", 0.75]], "relaxed_in": "r²SCAN", "starting_structure": "a calculated one from the Materials Project"}, "values": {"has_imaginary_modes": false, "highest_frequency_cm-1": 619, "optical_frequencies_at_gamma_cm-1": [163, 187, 187, 234, 415, 433, 433, 438, 438], "highest_longitudinal_frequency_at_gamma_cm-1": 619, "frequencies_at_zone_boundary_cm-1": {"M": [71, 153, 202, 220, 223, 245, 312, 363, 364, 424, 536, 545], "A": [134, 134, 134, 134, 196, 196, 440, 440, 440, 440, 520, 520], "L": [143, 143, 171, 171, 284, 284, 377, 377, 406, 406, 566, 566]}, "dispersion_cm-1": {"(ζ, 0, 0)": {"ζ = 0": [0, 0, 0, 163, 187, 187, 234, 415, 433, 438, 438, 619], "ζ = 1/8*": [24, 52, 72, 187, 192, 199, 232, 411, 425, 436, 453, 613], "ζ = 1/4": [47, 98, 139, 203, 223, 224, 239, 397, 399, 434, 482, 598], "ζ = 3/8*": [65, 134, 194, 211, 216, 242, 288, 372, 378, 430, 509, 574], "ζ = 1/2": [71, 153, 202, 220, 223, 245, 312, 363, 364, 424, 536, 545]}, "(ζ, ζ, 0)": {"ζ = 0": [0, 0, 0, 163, 187, 187, 234, 415, 433, 438, 438, 619], "ζ = 1/6*": [73, 110, 150, 215, 221, 226, 256, 391, 398, 432, 488, 588], "ζ = 1/4": [117, 151, 196, 203, 233, 241, 307, 358, 367, 441, 517, 559], "ζ = 1/3*": [140, 181, 181, 221, 221, 250, 333, 340, 340, 452, 537, 537], "ζ = 1/2": [71, 153, 202, 220, 223, 245, 312, 363, 364, 424, 536, 545]}, "(0, 0, ζ)": {"ζ = 0": [0, 0, 0, 187, 187, 234, 415, 433, 433, 438, 438, 552], "ζ = 1/8*": [38, 38, 64, 184, 184, 233, 428, 434, 434, 439, 439, 552], "ζ = 1/4": [74, 74, 120, 173, 173, 227, 436, 436, 440, 440, 458, 548], "ζ = 3/8*": [106, 106, 156, 156, 165, 216, 439, 439, 441, 441, 492, 539], "ζ = 1/2": [134, 134, 134, 134, 196, 196, 440, 440, 440, 440, 520, 520]}}, "density_of_states": {"bin_width_cm-1": 40, "percent_of_modes": [0, 2, 5, 12, 10, 11, 9, 2, 4, 12, 14, 1, 2, 6, 7, 0]}, "mean_frequency_cm-1": 311, "mean_frequency_by_element_cm-1": {"Y": 194, "N": 428}, "debye_temperature_of_the_mean_frequency_K": 597, "widest_gap_cm-1": 0, "zero_point_energy_meV_per_atom": 57.9, "vibrational_free_energy_meV_per_atom": {"50 K": 58, "100 K": 56, "200 K": 47, "298 K": 29, "600 K": -62, "1000 K": -241}, "vibrational_entropy_J_per_K_mol_atoms": {"50 K": 1.1, "100 K": 4.7, "200 K": 13.4, "298 K": 20.8, "600 K": 36.4, "1000 K": 48.7}, "isochoric_heat_capacity_J_per_K_mol_atoms": {"50 K": 2.7, "100 K": 8.5, "200 K": 16.6, "298 K": 20.3, "600 K": 23.6, "1000 K": 24.4}, "isochoric_specific_heat_at_298_K_J_per_g_K": 0.394, "mean_on_site_force_constant_N_per_m": {"Y": 231, "N": 160}, "rms_displacement_along_one_axis_at_298_K_Å": {"Y": 0.065, "N": 0.077}, "rms_displacement_along_one_axis_at_0_K_Å": {"Y": 0.034, "N": 0.056}, "rms_displacement_by_axis_at_298_K_Å": {"Y": {"c": 0.06, "perpendicular to c": 0.067}, "N": {"c": 0.073, "perpendicular to c": 0.078}}}, "measured": ["Measured on YN (Fm-3m): heat capacity 39.3 J/(mol K) (298 K).", "Measured on YN (Fm-3m): standard entropy 37.67 J/(mol K) (298 K).", "Measured on YN (Fm-3m): standard entropy 37.7 J/(mol K), or 18.9 J/(K·mol of atoms) (298 K).", "Measured on YN (Fm-3m): standard entropy 37.7 J/(mol K) (298 K)."], "ground_state": {"method": "r²SCAN", "program": "dft", "energy_above_hull_meV_per_atom": 105, "magnetic_order": "none"}, "notes_on_the_results": {"notes": ["The zone's boundary is listed only where a wave doubles the cell. The softest mode there has 85% of its kinetic energy on Y and 15% on N, and moves the atoms mostly perpendicular to c.", "The spectrum has no gap wider than 6 cm⁻¹.", "The remaining notes are on the crystal's structure and ground state.", "The crystal lies 105 meV per atom above another structure of this formula, a measured one (COD 1538753) in space group Fm-3m."]}, "run_times": {"this_property": ["r²SCAN single point, 10 runs: from 6 s (4 atoms, 8×8×8 k-mesh) to 20 s (8 atoms, 256 k-points) on 4 vCPUs (AMD EPYC), summing to 2.4 min.", "r²SCAN single point, 19 runs (16 atoms, 128 k-points): 10 to 15 s each on 16 vCPUs (AMD EPYC), summing to 3.9 min.", "r²SCAN DFPT permittivity and Born charges with their ground state (4 atoms, 448 k-points, further k-points of its own for the field's response): 15 s on 4 vCPUs (AMD EPYC).", "phonopy, phonon spectrum and thermal properties from given force constants (4 atoms): 2 s on 4 vCPUs (AMD EPYC).", "phonopy, phonon density of states from given force constants (4 atoms): 3 s on 4 vCPUs (AMD EPYC).", "phonopy, phonon dispersion from given force constants (4 atoms): 2 s on 4 vCPUs (AMD EPYC).", "Together these used 73 vCPU-minutes."]}}